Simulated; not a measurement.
{"formula": "Sr3Si2As4", "space_group": "C2/c", "property": "point defect", "of": {"defect": "Sr vacancy", "site": ["Sr", "4e", 0, 0.0582, 0.25]}, "method": {"name": "r²SCAN+rVV10 supercell at one k-point, searched from several starting structures in PBEsol, corrected for its size, and set against HSE06's band edges", "program": "VASP 6.6.1, with our DFT code for the band edges and the permittivity, and pydefect 0.10.1 for the correction", "known_error": "This sort of defect wasn't checked systematically, but donors' levels deeper than 0.1 eV were 0.4 eV from measured ones on average, and anion vacancies' 0.6 eV; formation energies were 0.5 eV off for Schottky and Frenkel pairs, nearly all in halides, and a like calculation of neutral oxygen vacancies was 0.8 eV off."}, "notes": ["Charges from +2 to −2 were calculated, in a supercell of 54 atoms whose images lie 10.5 Å apart. There, at one mean-value k-point, away from Γ, VASP relaxed 13 defect structures with PBEsol, and then, with r²SCAN+rVV10, the best at each charge that the defect held. A relaxation stops, often at its first step in the second functional, once it is predicted to gain under 4 meV more in the first or 8 meV in the second, and that gain is counted. One that runs out of steps may have up to 50 meV left. The size correction (after Kumagai and Oba) uses a static permittivity of 13.2 to 15.1 by axis. Of three sites it is on the one that is lowest at a charge of 0, by 0.11 and 0.14 eV in PBEsol. Its other charges were started only there, and on another site its levels may differ.", "Two or more of the vacancy's holes can bond the anions around it in many ways, and the search began from few of those. In our tests on cations' vacancies a wider one lowered some states by over 1 eV, and changed the stable charges of 25 of 38, mostly by adding a positive one low in the gap. So at the charges that hold that many holes the energy may be too high, and a stable charge or a level may be missing or wrong.", "The remaining notes are on the crystal's structure and ground state.", "The gap in r²SCAN+rVV10 is typically 20 to 30% too narrow, by our tests."], "caution": "Some of these results are doubtful; see the notes after them.", "values": {"host_band_gap_eV": 1.49, "stable_charges": [1, 0, -2], "further_charges_may_be_stable": true, "transition_levels": [{"charges": "+1/0", "above_valence_band_eV": 0.16, "below_conduction_band_eV": 1.33}, {"charges": "0/-2", "above_valence_band_eV": 0.3, "below_conduction_band_eV": 1.19}], "formation_energy_with_fermi_level_at_valence_band_top_eV": {"+2": 3.24, "+1": 2.68, "0": 2.84, "-2": 3.44}, "formation_energy_with_fermi_level_in_mid_gap_eV": 1.95, "growth_for_these_energies": {"favours_the_defect": "most", "chemical_potentials_from_elements_at_0_K_eV": {"Sr": -2.82}, "in_equilibrium_with": ["solid SiAs₂ from the Materials Project"]}, "opposite_growth": {"chemical_potentials_from_elements_at_0_K_eV": {"Sr": -2.04}, "in_equilibrium_with": ["elemental Si", "solid Sr₄SiAs₄ from the Materials Project"], "adds_to_formation_energy_eV": 0.78}, "unpaired_electrons": {"+1": 1, "0": 0, "-2": 0}, "capture_of_a_carrier": {"charge_before": 1, "captures": "electron", "zero_phonon_line_eV": 1.33, "relaxation_energy_eV": 0.14, "mean_phonon_energy_meV": null, "huang_rhys_factor": null, "classical_barrier_to_nonradiative_capture_eV": null, "emission_peak_if_radiative_eV": 1.19, "emission_width_at_300_K_eV": 0.2}}, "structure": {"cell": {"a": 9.197, "b": 16.824, "c": 7.373, "beta": 122.49}, "sites": [["Sr", "4e", 0, 0.0582, 0.25], ["Sr", "4e", 0, 0.5655, 0.25], ["Sr", "4e", 0, 0.8136, 0.25], ["Si", "8f", 0.1514, 0.3209, 0.3441], ["As", "8f", 0.245, 0.4334, 0.2523], ["As", "8f", 0.2467, 0.1968, 0.2816]], "relaxed_in": "r²SCAN+rVV10", "starting_structure": "a measured one from the Crystallography Open Database"}, "ground_state": {"method": "r²SCAN+rVV10", "program": "our DFT code", "energy_above_hull_meV_per_atom": 0, "magnetic_order": "none"}, "notes_on_the_results": {"notes": ["Aligned by the mean electrostatic potential, HSE06's valence-band top lies 0.21 eV below r²SCAN+rVV10's, and its conduction-band bottom 0.12 eV above r²SCAN+rVV10's, whose gap is 1.16 eV with the supercell's settings. Unless it is said below, a deep level stays put while those edges move, so its depth changes by that edge's shift.", "The level (0/−2) is where those two charges cross, but the charge −1 may be stable between them, since its hole might trap itself in so polar a crystal, and no distortion that would trap it was calculated. The charge of 0 may not be stable at all, since the state at a charge of −1 may lie lower.", "At a charge of 0, its 6 nearest As (at first 3.12 to 3.17 Å away) move by up to 0.1 Å outwards and 0.6 Å inwards, and its 2 nearest Si (at first 3.61 Å away) move about 0.1 Å inwards, and two As have formed a bond of 2.61 Å. At a charge of +1, with one unpaired electron and 46% of the atoms' spin on two As, its 6 nearest As (at first 3.12 to 3.17 Å away) move by up to 0.6 Å inwards, and its 2 nearest Si (at first 3.61 Å away) move about 0.05 Å inwards, and two As have formed a bond of 2.60 Å. At a charge of −2, its 6 nearest As (at first 3.12 to 3.17 Å away) move about 0.05 Å outwards, and its 2 nearest Si (at first 3.61 Å away) move about 0.05 Å inwards.", "At a charge of +1 the defect can capture an electron from the conduction-band bottom, which frees 1.33 eV. The atoms then move, by 1.7 amu^½ Å in mass-weighted distance, and give 0.14 eV to phonons, so the emission peaks at 1.19 eV. Of that relaxation, 0.07 eV is the correction for the cell's size, mostly for the ions' polarisation beyond it. The motion and its forces are only those within the cell. They relax too little within the cell for the phonons' energy to be told from noise, but by a classical estimate the band is 0.20 eV wide at half its height at 300 K. As it came, that energy is 26 meV, for a Huang–Rhys factor of 5.3, which is only for information. The two states' parabolas cross 2.6 eV up, which is the classical barrier to capture without light. Any error in HSE06's gap passes into these energies. With so little relaxation the barrier can't be told from noise either. In our tests in GaN, this method's emission peaks were 0.15 to 0.9 eV too low.", "These further numbers aren't settled. A state at a charge of −1 isn't counted, since a carrier might trap itself more deeply. If it is counted, then by r²SCAN+rVV10's own states, at +2, +1, 0, −1 and −2, the metastable (−1/−2) lies 0.28 eV above the valence-band top. A carrier in a wide orbital is counted from its band edge there, and moves with it from r²SCAN to HSE06. The energy of so spread a hole depends on the cell. At its one k-point, the perfect crystal's highest filled level lies 0.20 eV below the valence-band top.", "At a charge of +2, where it isn't stable, the last carriers may be the band's own, which only so small a cell holds near the defect. The level (+1/0) lies inside r²SCAN's own valence band, and would leave the gap if it moved with that edge to HSE06's."]}, "run_times": {"this_property": ["Our DFT code, r²SCAN single point (18 atoms, 3×3×3 k-mesh): 10 s on 4 vCPUs (AMD EPYC).", "Our DFT code, r²SCAN single point (18 atoms, 90 k-points): 10 s on 16 vCPUs (AMD EPYC).", "Our DFT code, r²SCAN single point with band energies (18 atoms, 3×3×3 k-mesh, bands at 66 k-points): 15 s on 16 vCPUs (AMD EPYC).", "Our DFT code, r²SCAN single point with band energies, 2 runs (18 atoms): 11 s (3×3×3 k-mesh, bands at 5 k-points) and 20 s (40 k-points, bands at 4 k-points) on 4 vCPUs (AMD EPYC).", "Our DFT code, HSE06 single point with band energies (18 atoms, 36 k-points, bands at 5 k-points): 3.0 min on 32 vCPUs (AMD EPYC).", "Our DFT code, r²SCAN DFPT Γ-point phonons, permittivity and Born charges with their ground state (18 atoms, 48 k-points, further k-points of its own for the field's response): 3.0 min on 16 vCPUs (AMD EPYC).", "pydefect, finite-size charge corrections, 14 runs: 3 to 5 s each on 4 vCPUs (AMD EPYC), summing to 57 s.", "Its runs, timed or not, include those on the perfect crystal, and any on an element, but not those behind its hull of competing phases."]}}